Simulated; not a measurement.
{"subject": "Segregation of Y to the coincidence interface of Cu(111) with Al-terminated α-Al2O3(0001)", "series": ["Guests at the coincidence interface of Cu(111) with Al-terminated α-Al2O3(0001), in which the guest changes", "Y at the interfaces of Cu (fcc), in which the other material or the faces that meet changes"], "method": "Plane-wave PAW r²SCAN, at a cutoff of 540 eV, with no spin–orbit coupling, zero-point energy or entropy. The periodic cell has 175 sites and one guest for every 0.72 nm² of the interface, 9.1 Å from its images. Its size is fixed, and its second interface, whose atoms are held, is 15.0 Å away across the Cu. The learned potential PET-MAD proposed forms at the interface from 23 starts. r²SCAN relaxed 7 of those forms, mostly the likeliest to be lowest. The perfect crystal, in a cell of 108 sites, was searched likewise. The starts had the guest both on sites and in holes, and an atom that it replaces goes to the perfect crystal. A guest beside a vacancy wasn't tried, and a large one may lie lower there. Nor was it tried on the sites of the Al2O3 or inside that, where it may lie lower. Relaxations ran to 0.015 eV/Å, looser than the program's default, on 6 k-points with a Gaussian smearing of 0.25 eV. Each energy is a single point on 33 k-points, at a smearing of 0.15 eV, with a search for lower electronic states, extrapolated to no smearing. In those the program solves a few k-points and interpolates to the rest, which isn't its default, and the search's trials take a coarser mesh. The other cells' meshes are about as dense. The other methods are such single points on r²SCAN's lowest structures, scaled to their own volume of Cu: PBEsol (510 eV, lengths × 0.9964) and RPBE (510 eV, lengths × 1.0269). Neighbours are an element's atoms up to 1.25 times as far as its nearest. A segregation energy is a form's energy less that of the guest's lowest form in the perfect crystal, so a negative one means that the interface binds it. Whether the guest would dissolve or precipitate isn't tested.", "known_errors": "In our tests on 6 cases at interfaces, twice the area moved the lowest segregation energy by 0.04 eV on average (8% of the mean size, and at most 0.11 eV), and the change in the work of separation by 0.07 eV on average (8% of the mean size, and at most 0.18 eV). Harder searches on other potentials found a form over 0.05 eV lower, in the bulk or at the interface, in none of 20 random cases, and on the faces in 4 of 20. None of those tests had a compound wire or SiO2. ", "lab_check": "Too few measurements could be compared to pass or fail our segregation energies at interfaces. Against the only one, a loosely measured enthalpy at Al's interface with Al₂O₃, r²SCAN bound the guest too weakly, by 57% of the measured size.", "clean_interface": {"method": "r²SCAN", "surface_cells_of_wire_and_partner": [13, 4], "angle_between_their_shortest_lattice_vectors_deg": 13.9, "wire_strain_percent": 0, "partner_principal_strains_percent": [-4.2, -4.2], "wire_thickness_A": 15.0, "partner_thickness_A": 10.1, "wire_atoms_in_a_full_layer": 13, "wire_atoms_added_at_the_interface": 4, "wires_outer_layers": [{"atoms": 4, "spacing_from_the_partners_first_layer_A": 0.79}, {"atoms": 13, "spacing_from_the_partners_first_layer_A": 2.64}], "pairs_across_the_interface": {"Cu-Al": {"shortest_A": 2.63, "within_3.04_A": {"pairs_per_nm2": 30.6, "mean_A": 2.77}}, "Cu-O": {"shortest_A": 2.0, "within_2.38_A": {"pairs_per_nm2": 16.7, "mean_A": 2.08}}}, "work_of_separation_J_m2": 1.68, "parted_face": "The faces keep the interface's own arrangement or number of atoms, so they aren't both perfect.", "work_of_adhesion_against_a_perfect_face_J_m2": 1.05, "work_of_parting_one_layer_within_the_wire_J_m2": 2.94, "found_by": "learned potentials' searches over translations and the number of the wire's atoms, with the lowest forms relaxed in r²SCAN. The orientation and termination were chosen, and the interface was kept sharp.", "works_between_the_materials": "They're of this form in a slab with the oxide's far face bare, since a second interface raises them."}, "doubts": ["Some of these results are doubtful; see the notes after them."], "in_the_perfect_crystal": [{"form": "in place of Cu", "r²SCAN": {"site_without_the_guest": {"neighbours": "12 Cu at a mean 2.53 Å", "Voronoi_volume_A3": 11.4}, "guest_to_neighbours_A": {"Cu": [2.68, 2.68, 2.68, 2.68, 2.68, 2.68, 2.68, 2.68, 2.68, 2.68, 2.68, 2.68]}, "guest_Voronoi_volume_A3": 13.6, "largest_move_of_the_host_A": 0.15, "guest_Bader_charge_e": 1.51}}], "at_the_interface": [{"form": "in place of Cu, on the plane", "such_places_per_nm2": 4.17, "note": "The guest or the wire has displaced an atom of the other material, so the interface is no longer sharp.", "r²SCAN": {"site_without_the_guest": {"neighbours": "10 Cu at a mean 2.55 Å and 1 Al at a mean 2.68 Å", "Voronoi_volume_A3": 12.6}, "guest_off_that_site_A": 1.55, "guest_to_neighbours_A": {"O": [2.24, 2.36, 2.37], "Cu": [2.86, 2.89, 2.98, 3.07, 3.09, 3.17, 3.21], "Al": [2.97, 3.28, 3.4, 3.4]}, "guest_Voronoi_volume_A3": 17.0, "largest_move_of_the_host_A": 2.47, "guest_Bader_charge_e": 2.02, "segregation_energy_eV": -3.76}}, {"form": "in place of Cu, 0.3 Å from the plane (the roomiest site)", "such_places_per_nm2": 1.39, "r²SCAN": {"site_without_the_guest": {"neighbours": "9 Cu at a mean 2.55 Å", "Voronoi_volume_A3": 14.7}, "guest_off_that_site_A": 1.2, "guest_to_neighbours_A": {"O": [2.39, 2.39, 2.39], "Cu": [2.88, 2.88, 2.89, 2.9, 2.9, 2.9, 2.91, 2.91, 2.91], "Al": [3.01, 3.04, 3.04, 3.04]}, "guest_Voronoi_volume_A3": 15.2, "largest_move_of_the_host_A": 0.21, "guest_Bader_charge_e": 1.83, "segregation_energy_eV": -3.45}}, {"form": "off its site, on the plane, with one Cu site left empty 1.7 Å away", "such_places_per_nm2": 4.17, "r²SCAN": {"site_without_the_guest": {"neighbours": "10 Cu at a mean 2.48 Å", "Voronoi_volume_A3": 11.8}, "guest_off_that_site_A": 1.71, "guest_to_neighbours_A": {"O": [2.26, 2.34, 2.39], "Cu": [2.82, 2.89, 2.95, 2.96, 2.97, 2.98, 3.02], "Al": [2.89, 3.03, 3.05, 3.17]}, "guest_Voronoi_volume_A3": 15.7, "largest_move_of_the_host_A": 2.54, "guest_Bader_charge_e": 1.89, "segregation_energy_eV": -3.28}}, {"form": "in place of Cu, 0.3 Å from the plane, towards the Al2O3", "such_places_per_nm2": 4.17, "r²SCAN": {"site_without_the_guest": {"neighbours": "3 O at a mean 2.09 Å, 3 Cu at a mean 2.42 Å and 4 Al at a mean 2.76 Å", "Voronoi_volume_A3": 11.8}, "guest_to_neighbours_A": {"O": [2.15, 2.16, 2.16], "Cu": [2.46, 2.83, 2.88], "Al": [2.91, 2.92, 2.92, 2.93]}, "guest_Voronoi_volume_A3": 14.1, "largest_move_of_the_host_A": 0.48, "guest_Bader_charge_e": 1.91, "segregation_energy_eV": -2.95}}, {"form": "in place of Cu, 0.3 Å from the plane, towards the Al2O3 (the tightest site)", "such_places_per_nm2": 1.39, "r²SCAN": {"site_without_the_guest": {"neighbours": "3 O at a mean 2.07 Å, 3 Cu at a mean 2.39 Å and 4 Al at a mean 2.75 Å", "Voronoi_volume_A3": 11.4}, "guest_to_neighbours_A": {"O": [2.15, 2.15, 2.15], "Cu": [2.64, 2.65, 2.65], "Al": [2.92, 2.94, 2.94, 2.94, 3.63, 3.64, 3.64]}, "guest_Voronoi_volume_A3": 14.2, "largest_move_of_the_host_A": 0.35, "guest_Bader_charge_e": 1.92, "segregation_energy_eV": -2.83}}, {"form": "off its site, 0.2 Å from the plane, with one Cu site left empty 1.6 Å away", "such_places_per_nm2": 4.17, "r²SCAN": {"site_without_the_guest": {"neighbours": "10 Cu at a mean 2.56 Å, 1 Al at a mean 2.92 Å and 3 O at a mean 3.74 Å", "Voronoi_volume_A3": 13.3}, "guest_off_that_site_A": 1.56, "guest_to_neighbours_A": {"O": [2.24, 2.45, 2.46], "Cu": [2.73, 2.74, 2.88, 2.91, 3.08, 3.09, 3.1, 3.19, 3.24], "Al": [2.85, 2.99, 3.04, 3.24]}, "guest_Voronoi_volume_A3": 15.6, "largest_move_of_the_host_A": 1.38, "guest_Bader_charge_e": 1.85, "segregation_energy_eV": -2.48}}, {"form": "interstitial, on the plane", "such_places_per_nm2": 1.39, "r²SCAN": {"nearest_site_of_the_clean_cell_A": 1.55, "guest_to_neighbours_A": {"O": [2.25, 2.25, 2.25], "Cu": [2.44, 2.9, 2.9, 2.9, 2.99, 2.99, 3.0], "Al": [2.8, 2.94, 2.94, 2.94]}, "guest_Voronoi_volume_A3": 13.5, "largest_move_of_the_host_A": 0.89, "guest_Bader_charge_e": 1.81, "segregation_energy_eV": -1.98}}], "lowest_form": {"segregation_energy_eV": {"r²SCAN": -3.45, "PBEsol": -3.38, "RPBE": -2.97}, "agreement": "The methods agree on the sign. In r²SCAN, PBEsol and RPBE the interface binds the guest. They span 0.48 eV, or 14% of the largest."}, "cohesion": {"method": "The cell is parted between its two materials by 13 Å of vacuum, with a dipole correction, and relaxed. The change in the work of separation is the guest's energy on the faces less that in its lowest form at the interface (Rice and Wang's measure), so a positive one strengthens it and a negative one embrittles it. This is ideal brittle parting, with no plasticity, and it matters only as far as the guest gathers there. r²SCAN relaxed 6 of the potential's forms on the faces. The two materials stay joined at the cell's second interface.", "lab_check": "This sort missed its lab check, of the sign of a guest's effect on adhesion. With the guest in the lowest form that counted on either face, r²SCAN (in some cases r²SCAN+rVV10) had the right sign in 12 of 13 cases where it lowers a measured adhesion, and in 6 of 11 where it raises one (3 of 11 before we found values on oxides' faces unsound, and stopped counting them). With the guest kept on the wire's face those were 9 of 13 and 9 of 11. Most of the measurements are loose, and a bare face can be far more reactive than a real one.", "doubts": ["Some of these results are doubtful; see the notes after them."], "with_the_guest_on_the_face_of_the_wire": {"form": "in place of Cu, 0.7 Å beneath the outermost plane of the face of Cu, which is only of adatoms, though open to the vacuum", "r²SCAN": {"site_without_the_guest": {"neighbours": "10 Cu at a mean 2.51 Å", "Voronoi_volume_A3": 14.0}, "guest_off_that_site_A": 1.17, "guest_to_neighbours_A": {"Cu": [2.8, 2.82, 2.83, 2.84, 2.84, 2.88, 2.93, 2.97, 3.45, 3.46]}, "largest_move_of_the_host_A": 1.37, "guest_Bader_charge_e": 1.7, "change_in_work_function_eV": -0.32, "segregation_energy_eV": -2.25}, "at_this_coverage": {"r²SCAN": {"J_m2": 0.27, "percent_of_the_clean_work": 15.9}}}, "with_the_guest_on_the_face_of_the_other_material": "No value is given. In this cell a guest there can trade electrons with the wire, through the second interface, which it couldn't once they were parted. ", "notes_on_the_results": {"doubts": ["Relaxed again without the guest, the host of the form on the Cu ends in another form, 0.40 eV below the clean parted cell in r²SCAN. The guest's energies there count from that host. If it takes that form only once the guest has gone, they're too high by as much.", "So its faces are metastable, and the value of a guest that disturbs them is unsure by up to about 0.6 eV."]}}, "structure": {"about": "The lowest form at the interface, relaxed in r²SCAN, in Å, from the guest outwards. The interface is normal to z.", "cell": [[8.849, 2.19, 0.0], [-6.321, 6.569, 0.0], [0.0, 0.0, 25.072]], "atoms": "Y 0.00 0.00 0.00; O -0.40 -1.42 1.88; O 1.43 0.36 1.88; O -1.03 1.07 1.88; Cu 2.61 0.02 -1.23; Cu -1.33 2.24 -1.23; Cu -1.29 -2.28 -1.23; Cu 0.41 -2.82 0.52; Cu -2.65 1.05 0.53; Cu 2.24 1.77 0.52; Cu 1.18 2.22 -1.46; Cu -2.52 -0.10 -1.45; Cu 1.34 -2.14 -1.46; Al 0.00 0.01 3.01; Al -2.04 -1.84 1.30; Al 2.62 -0.84 1.30; Al -0.58 2.69 1.30; Cu 1.26 0.69 -3.34; Cu -1.23 0.75 -3.34; Cu -0.04 -1.44 -3.34; O 2.02 -2.26 2.08; O -2.97 -0.61 2.08; O 0.95 2.89 2.08; Al 0.66 -2.57 3.35; Al -2.56 0.72 3.35; Al 1.90 1.87 3.35; O 0.98 -1.01 4.22; O -1.37 -0.33 4.22; O 0.39 1.36 4.22; O 0.21 -3.94 2.12; O -3.52 1.80 2.12; O 3.31 2.16 2.12; Cu 2.54 -1.44 -3.41; Cu -0.03 2.92 -3.41; Cu -2.52 -1.48 -3.41; Cu 3.75 -2.14 -1.32; Cu -3.84 2.19 -1.25; O 4.09 -0.39 2.09; Cu 3.81 0.75 -3.35; Cu -2.56 2.92 -3.34; Cu -1.26 -3.68 -3.34; Cu 2.53 2.92 -3.38; Cu 1.26 -3.66 -3.38; Cu -3.80 0.73 -3.38; Cu -5.04 0.03 -1.25; O -0.87 -2.99 4.25; O 3.03 0.75 4.25; O -2.16 2.25 4.25; Cu 5.12 0.00 -1.32; Cu 5.06 -1.46 0.56; Al -5.06 1.46 1.35; Al 3.17 -3.27 3.04; Al -4.42 -1.10 3.04; Cu 1.25 -0.73 -5.43; Cu 0.00 1.46 -5.43; Cu -1.27 -0.72 -5.43; Al 0.00 0.01 5.63; O 4.62 -2.82 2.09; Al -1.89 -1.82 5.18; Al 2.53 -0.72 5.18; Al -0.63 2.56 5.18; O -3.45 -2.11 4.28; O 3.56 -1.92 4.28; O -4.04 0.26 4.29; Cu -0.01 -2.92 -5.41; Cu 2.52 1.46 -5.42; Cu -2.53 1.46 -5.42; Al 5.06 -1.45 3.37; Cu 5.05 -1.46 -3.39; O -0.51 -1.49 6.47; O 1.55 0.31 6.47; O -1.04 1.20 6.47; Cu 3.79 -0.72 -5.44; Cu -1.28 3.65 -5.44; Cu -2.53 -2.93 -5.44; Cu 2.52 -2.92 -5.44; Cu 1.26 3.65 -5.44; Cu -3.80 -0.73 -5.44; Cu -6.30 2.15 -1.25; Cu 6.29 -2.25 -1.32; O 6.46 -1.15 2.09; O -4.52 2.95 4.29; O 2.11 -2.08 6.48; O -2.86 -0.78 6.48; O 0.75 2.88 6.48; Al 3.16 -3.28 5.64; Al -1.27 -4.37 5.64; Al -4.42 -1.09 5.64; Al -5.06 1.47 5.20; Cu 0.00 0.00 -7.48; Cu -5.06 1.46 -5.43; O -2.30 -3.18 6.49; O 3.91 -0.40 6.49; O -1.60 3.59 6.49; O -3.66 1.79 6.48; Cu 1.26 -2.18 -7.49; Cu -2.53 0.00 -7.49; Cu 1.26 2.19 -7.49; Cu 2.53 0.01 -7.50; Cu -1.26 -2.19 -7.50; Cu -1.27 2.19 -7.50; O 6.21 -2.52 4.28; O -6.60 1.19 4.29; Al 0.63 -2.55 7.53; Al -2.52 0.74 7.53; Al 1.90 1.83 7.53; Al -1.90 -1.81 7.77; Al 2.53 -0.73 7.76; Al -0.62 2.57 7.76; Al 7.58 -2.18 3.04; O -5.47 0.10 6.48; Cu -3.79 2.19 -7.49; Cu 3.79 -2.19 -7.49; O 1.09 -1.18 8.69; O -1.57 -0.34 8.69; O 0.49 1.54 8.69; Cu -5.06 0.00 -7.49; Cu 5.05 0.00 -7.50; O -0.79 -2.82 8.71; O 2.85 0.74 8.71; O -2.06 2.11 8.71; Al 5.06 -1.45 7.54; O -6.03 2.51 6.48; Al 0.00 0.01 9.23; Al -5.06 1.47 7.76; O 1.59 -3.63 8.67; O -3.95 0.45 8.67; O 2.35 3.21 8.67; O 3.64 -1.76 8.68; Cu 0.00 -1.45 -9.56; Cu 1.26 0.73 -9.56; Cu -1.26 0.73 -9.56; Cu -2.53 -1.47 -9.54; Cu 2.54 -1.45 -9.54; Cu -0.01 2.93 -9.54; Cu -6.32 2.19 -7.49; Cu 6.32 -2.18 -7.50; O 5.50 -0.07 8.68; Cu 1.26 -3.64 -9.54; Cu -3.79 0.73 -9.54; Cu 2.52 2.92 -9.54; Al -1.25 -4.37 9.23; Al -4.43 -1.07 9.23; Al -3.17 3.28 9.23; Cu -1.25 -3.65 -9.57; Cu 3.79 0.74 -9.57; Cu -2.53 2.91 -9.57; O 6.03 -2.52 8.68; Cu 5.06 -1.46 -9.56; Cu 1.28 -2.14 11.30; Cu -2.50 -0.02 11.30; Cu 1.23 2.19 11.30; Cu -1.23 -2.22 11.30; Cu 2.54 0.06 11.30; Cu -1.32 2.18 11.30; Cu 0.00 0.01 11.63; Cu -1.29 -0.76 -11.60; Cu 1.31 -0.73 -11.60; Cu -0.01 1.51 -11.60; Cu 0.02 -2.89 -11.63; Cu -2.51 1.44 -11.63; Cu 2.50 1.46 -11.63; Cu 2.51 -2.89 -11.59; Cu -3.77 -0.72 -11.59; Cu 1.26 3.63 -11.59; Cu -2.51 -2.92 -11.62; Cu 3.80 -0.71 -11.62; Cu -1.28 3.65 -11.62; Cu 3.78 -2.16 11.45; Cu -3.82 2.23 11.51; Cu 5.08 0.01 11.45; Cu -5.01 0.02 11.51; Cu -5.05 1.47 -11.55; Cu 6.31 -2.20 11.45; Cu -6.34 2.15 11.51"}, "notes_on_the_results": {"doubts": ["A form at the interface that relaxed about 0.3 eV lower isn't counted, since in it the materials mixed."]}, "run_times": ["relaxations with the learned potential PET-MAD, which propose the guest's sites, 3 runs (108 to 175 atoms): 93 to 924 s each on 16 vCPUs (AMD EPYC, Intel Xeon).", "r²SCAN relaxation, 5 runs (108 to 175 atoms): 102 to 299 s each on 8 vCPUs (AMD EPYC, Intel Xeon).", "r²SCAN single point, with a search for lower electronic states, in the DFT code, 2 runs (108 to 175 atoms): 44 to 92 s each on one H200.", "r²SCAN single point, with a search for lower electronic states, in the DFT code, 2 runs (108 to 175 atoms): 538 to 1,011 s each on 16 vCPUs (AMD EPYC).", "PBEsol stresses of the perfect crystal, for its lattice, in the DFT code (1 atoms): 4 s on 16 vCPUs (AMD EPYC).", "PBEsol single point, with a search for lower electronic states, in the DFT code (108 atoms): 412 s on 16 vCPUs (Intel Xeon 6975P-C).", "PBEsol single point, with a search for lower electronic states, in the DFT code, 3 runs (108 to 175 atoms): 24 to 65 s each on one H200.", "RPBE stresses of the perfect crystal, for its lattice, in the DFT code (1 atoms): 5 s on 16 vCPUs (AMD EPYC).", "RPBE single point, with a search for lower electronic states, in the DFT code (108 atoms): 475 s on 16 vCPUs (Intel Xeon 6975P-C).", "RPBE single point, with a search for lower electronic states, in the DFT code, 2 runs (108 to 175 atoms): 30 to 33 s each on one H200.", "r²SCAN relaxation, 9 runs (175 to 176 atoms): 256 to 785 s each on 16 vCPUs (AMD EPYC, Intel Xeon, Intel Xeon Platinum 8488C).", "r²SCAN relaxation, 13 runs (175 to 176 atoms): 13 to 40 s each on one H100.", "r²SCAN single point, with a search for lower electronic states, in the DFT code, 12 runs (175 to 176 atoms): 56 to 99 s each on one H100.", "PBEsol single point, with a search for lower electronic states, in the DFT code, 4 runs (175 atoms): 38 to 63 s each on one H100.", "RPBE single point, with a search for lower electronic states, in the DFT code, 5 runs (175 atoms): 39 to 64 s each on one H100.", "r²SCAN relaxation (175 atoms): 19 s on one H200."]}